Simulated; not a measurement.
{"formula": "NiGa4", "space_group": "Im-3m", "property": "electric field gradients and quadrupole couplings", "method": {"name": "r²SCAN", "program": "dft", "known_error": "In our tests on 74 crystals, 83 quadrupole couplings of various elements lay typically 10% from the measured ones, and within 25% four times in five, though small ones can be far off."}, "notes": ["The gradients are for atoms at rest. Vzz is the tensor's principal value of largest size. A coupling is the size of eQVzz/h, for the isotope's tabulated quadrupole moment Q (Stone, IAEA, INDC(NDS)-0833, 2021)."], "caution": "The crystal's structure or ground state is in some doubt; see the notes after the results.", "structure": {"cell": {"a": 5.526}, "sites": [["Ni", "2a", 0, 0, 0], ["Ga", "8c", 0.25, 0.25, 0.25]], "relaxed_in": "r²SCAN", "starting_structure": "a calculated one from the Alexandria database"}, "values": {"sites": {"Ni": {"Vzz_1e21_V_per_m2": 0.0}, "Ga": {"Vzz_1e21_V_per_m2": -10.4, "asymmetry": 0.0, "Vzz_axis": "along ⟨111⟩ (towards a neighbouring Ni)", "isotope": "69Ga", "quadrupole_coupling_size_MHz": 43.1, "highest_NQR_line_MHz": 21.5}}}, "ground_state": {"method": "r²SCAN", "program": "dft", "energy_above_hull_meV_per_atom": 119, "magnetic_order": "none"}, "notes_on_the_results": {"notes": ["Among the atoms of Ga, Vzz lies along 4 different directions.", "By Löwdin's projections, Ga's p orbital along the axis of Vzz holds 0.79 electrons, and the two across it 0.62 each on average. These counts move charge from anions to cations, so they compare only between sites with like neighbours, and to about 0.03 electron. In our tests an imbalance of under 0.2 electron followed the gradient poorly.", "The remaining notes are on the crystal's structure and ground state.", "The crystal's relaxation moved far from the starting structure.", "The crystal's relaxation began in space group I-42m with 5 atoms in the primitive cell, and ended within 0.03 Å of the higher symmetry of space group Im-3m."]}, "run_times": {"this_property": ["r²SCAN single point with electric field gradients, 2 runs (5 atoms): 45 s (13×13×13 k-mesh) and 63 s (17×17×17 k-mesh) on 4 vCPUs (Intel Xeon).", "r²SCAN single point (5 atoms, 11×11×11 k-mesh): 37 s on 4 vCPUs (Intel Xeon).", "Together these used 9.7 vCPU-minutes."]}}